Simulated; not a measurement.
{"formula": "Ca19Ag8N7", "space_group": "Fm-3m", "property": "orbital make-up of the electronic states", "method": {"name": "r²SCAN, with Löwdin's projections of the states", "program": "our DFT code", "known_error": "In our tests on 61 crystals, our DFT code and VASP agreed within 0.05 eV on a centre and 1 point on a share nine times in ten, but another choice of orbitals often changes a share by 10 to 60% of itself, and typically moves a centre by 0.1 eV, or by 0.3 for an early metal's d and 0.7 for a metal's p."}, "notes": ["Our DFT code projects the states on free atoms' orbitals, made orthogonal by Löwdin's method, and our own script averages over energy, so counts and shares are approximate.", "A shell's centre is the mean energy of the middle 80% of its filled states, over all its element's atoms, and its marks are the means around their 10% and 90% points. Its count includes its share of the bonds, so a formally empty shell has one too.", "What a shell has below the lowest energy that is counted, as in the 2s bands of N, O and F, is left out, so its count can be short.", "Energies are from the Fermi level, and states are counted down to −12 eV. A shell may have gaps between its marks, so its centre is a mean and needn't be a level. Weight in a distant band can pull a mark far out, and the centre too.", "Densities of states are of both spins, and are converged to about 5%, except beside narrow peaks and in dips. Those at the Fermi level are averaged over about 0.1 eV, so beside a steep edge they take in its tail.", "The empty d shell of Ca is projected on for the shares, and not for the counts.", "The d shell of Ca is wide enough to take in part of the neighbours' states, so its weight at the Fermi level can be too high."], "caution": "Some of these results are doubtful; see the notes after them.", "structure": {"cell": {"a": 14.475}, "sites": [["Ca", "4a", 0, 0, 0], ["Ca", "24e", 0.3349, 0, 0], ["Ca", "48h", 0, 0.1648, 0.1648], ["Ag", "32f", 0.3223, 0.3223, 0.3223], ["N", "4b", 0.5, 0.5, 0.5], ["N", "24e", 0.174, 0, 0]], "relaxed_in": "r²SCAN", "starting_structure": "a measured one from the Crystallography Open Database"}, "values": {"filled_shells": {"Ag 4d": {"electrons_per_atom": 9.9, "centre_eV": -4.67, "lower_mark_eV": -5.2, "upper_mark_eV": -4.1}, "N 2p": {"electrons_per_atom": 4.9, "centre_eV": -2.19, "lower_mark_eV": -3.0, "upper_mark_eV": -1.5}}, "states_at_the_fermi_level_per_eV_per_atom": 0.55, "mean_states_per_eV_per_atom_in_ranges_from_the_fermi_level": {"−1.5 to 0 eV": 0.23, "−0.3 to 0 eV": 0.52, "0 to 0.3 eV": 0.53, "0 to 1.5 eV": 0.38}, "shares_at_the_fermi_level_percent": {"Ca 3d": 42, "N 2p": 6, "Ag 4d": 1, "the rest": 51}, "states_at_the_fermi_level_per_eV_per_atom_of_its_element": {"Ca 3d": 0.41, "Ag 4d": 0.032, "N 2p": 0.16}}, "ground_state": {"method": "r²SCAN", "program": "our DFT code", "energy_above_hull_meV_per_atom": 54, "magnetic_order": "none"}, "notes_on_the_results": {"notes": ["Within 1.5 eV of the Fermi level the density of states, per eV and atom and averaged over about 0.1 eV, is highest (0.89) at the lower end of that range. Unaveraged, it is under 0.002, as in a gap or a very light band, from about −1.42 to −1.02 eV.", "The rest of the states lies in shells that aren't named, such as most elements' outer s, or in no orbital, as between the atoms. At the Fermi level it is so large that the named shells are a poor description. Most metals' empty p shells aren't projected on, so their neighbours' counts and shares take in part of that weight.", "The remaining notes are on the crystal's structure and ground state.", "Its volume ends 5% smaller than in the measured structure from which it began, which is beyond the usual error."]}, "run_times": {"this_property": ["Our DFT code, r²SCAN single point with density of states, 2 runs (34 atoms, 5×5×5 k-mesh, 8×8×8 k-mesh for the density of states): 59 to 62 s each on 16 vCPUs (AMD EPYC).", "Of these, the runs added for the analysis of the shells (methods run: r²SCAN) used 17 vCPU-minutes.", "Of these, the runs added for the analysis of the Fermi level (methods run: r²SCAN) used 16 vCPU-minutes.", "A calculation may also rest on runs that weren't added for it."]}}